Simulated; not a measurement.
{"formula": "Ra4SiI4", "space_group": "C2/m", "property": "relaxed structure and formation energy", "method": {"name": "r²SCAN+rVV10", "program": "our DFT code", "known_error": "On compounds with a large volume per atom in our tests, it missed measured formation enthalpies by 0.06 eV per atom and volumes by 1.7% on average."}, "notes": ["A learned potential took the relaxation's first steps, and DFT finished it. No distortion of lower symmetry was looked for, except any that an order of spins or orbitals brings, so the crystal may be unstable against one.", "The values with spin–orbit coupling rest on a further run, with no atom moved. All the others leave it out. In our tests on six compounds, our DFT code and VASP differed by 0.01 eV per atom on average in the coupling's effect on the formation energy.", "The hull is built from a list of measured and predicted phases of these elements, in the same method. Most of those were relaxed by a learned potential and then loosely by DFT, which in a few left the potential's cell as it was.", "A label such as Ra1 counts that element's sites, in the structure's order.", "The formation energy is relative to bcc Ra, diamond Si and solid I₂.", "Nearly all the compounds of Ra from which the hull is built are copies of like elements' compounds, so a missing competing phase is likelier than usual.", "Radium has no stable isotope, so this crystal is radioactive."], "caution": "Some of these results are doubtful; see the notes after them.", "structure": {"cell": {"a": 17.637, "b": 5.249, "c": 9.787, "beta": 109.13}, "sites": [["Ra", "4i", 0.1637, 0, 0.2804], ["Ra", "4i", 0.4241, 0, 0.1477], ["Si", "2a", 0, 0, 0], ["I", "4i", 0.2309, 0, 0.8281], ["I", "4i", 0.3876, 0, 0.5186]], "relaxed_in": "r²SCAN+rVV10", "before_relaxation": {"source": "a guess, made by putting other elements into another crystal's structure, with its cell estimated from like compounds, by learned potentials and a fit to DFT's volumes", "space_group": "C2/m", "cell": {"a": 16.327, "b": 5.203, "c": 12.339, "beta": 118.64}, "sites": [["Ra", "4i", 0.1778, 0, 0.2871], ["Ra", "4i", 0.4036, 0, 0.0753], ["Si", "2a", 0, 0, 0], ["I", "4i", 0.1888, 0, 0.7652], ["I", "4i", 0.4067, 0, 0.5944]]}}, "values": {"formation_energy_eV_per_atom": -1.484, "energy_above_hull_meV_per_atom": 20, "cohesive_energy_eV_per_atom": 3.41, "band_gap_eV": 0.62, "gap_is_direct": false, "least_direct_gap_eV": 0.74, "density_g_per_cm3": 5.59, "volume_Å3_per_atom": 47.56, "magnetic_order": "none", "formation_energy_with_spin_orbit_eV_per_atom": -1.472, "band_gap_with_spin_orbit_eV": 0.61, "least_direct_gap_with_spin_orbit_eV": 0.73, "dimensions_of_bonding": 3, "is_polar": false, "nearest_neighbours_Å": {"Ra–Si": 3.27, "Ra–I": 3.57}, "neighbours": {"Ra1": "1 Si at 3.27 Å and 5 I (4 at 3.57 and 1 at 3.87 Å)", "Ra2": "2 Si at 3.47 Å and 5 I at 3.80 to 3.89 Å", "Si": "6 Ra (2 at 3.27 and 4 at 3.47 Å) [octahedron, angles 82 to 98°]", "I1": "5 Ra (2 at 3.57, 1 at 3.80 and 2 at 3.85 Å)", "I2": "5 Ra at 3.57 to 3.89 Å"}, "lowest_mixture_of_other_formulas": [{"formula": "Ra3SiI2", "space_group": "Fddd", "share_of_atoms": 0.667, "formation_energy_eV_per_atom": -1.224, "structure_is_by_analogy": true}, {"formula": "RaI2", "space_group": "Pnma", "share_of_atoms": 0.333, "formation_energy_eV_per_atom": -2.064, "structure_is_by_analogy": true}], "energy_above_that_mixture_meV_per_atom": 20}, "notes_on_the_results": {"notes": ["With a gap as narrow as this crystal's, r²SCAN+rVV10 can put the wrong valley lowest, as it does in Ge.", "The crystal's relaxation moved far from the starting structure.", "Through its 5 I, Ra1 shares a face with 1 Ra, edges with 4 Ra, and corners with 9 Ra (Ra–I–Ra 80 to 165°). Through its 5 I, Ra2 shares a face with 1 Ra, edges with 3 Ra, and corners with 11 Ra (Ra–I–Ra 80 to 165°). That count leaves out Si.", "Another structure of this formula, one built by analogy with a form of Ba₄SiI₄, in space group C2/m too but with its atoms arranged differently, lies 16 meV per atom above the crystal.", "No moments survive from a start with parallel spins.", "The band gap is indirect, from the zone-boundary point k = (0.5, 0.5, −0.5) to the zone-boundary point k = (1, 0, 0). The least direct gap lies at the zone-boundary point k = (1, 0, 0). Here k is in the reciprocal axes of the conventional cell.", "At its size, the gap in r²SCAN+rVV10 is typically 20 to 40% too narrow, by our tests, and can be under half the real one."]}, "run_times": {"relaxation_and_ground_state": ["The learned potential PET-MAD, first guess at the structure, which DFT may not use (9 atoms): 15 s on 4 vCPUs (AMD EPYC).", "Our DFT code, r²SCAN+rVV10 single point, 2 runs (9 atoms): 83 s (36 k-points) and 3.6 min (20 k-points, spin-polarised) on 4 vCPUs (Intel Xeon).", "Our DFT code, r²SCAN+rVV10 relaxation, 3 runs (9 atoms): from 38 s (60 k-points, 3 steps) to 4.4 min (48 k-points, 26 steps) on 16 vCPUs (Intel Xeon), summing to 6.0 min.", "Our DFT code, r²SCAN+rVV10 single point with band energies (9 atoms, 60 k-points, bands at 88 k-points): 77 s on 16 vCPUs (Intel Xeon).", "Our DFT code, r²SCAN+rVV10 single point with band energies (9 atoms, 60 k-points, bands at 12 k-points): 55 s on 4 vCPUs (Intel Xeon).", "Our DFT code, r²SCAN+rVV10+SOC single point with band energies (9 atoms, 36 k-points, bands at 10 k-points): 1.9 min on 16 vCPUs (Intel Xeon).", "Together these used 2.9 vCPU-hours."]}}